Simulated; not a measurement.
{"material": "amorphous Hf₆₉Ta₃₁ oxide", "family": "amorphous high-κ oxides", "design": {"base": "Hf", "second": "Ta", "second_percent": 31, "third": null, "third_percent": 0, "fourth": null, "fourth_percent": 0, "nitrogen": 0}, "nominal_atomic_percent": {"Hf": 21.87, "O": 68.3, "Ta": 9.83}, "method": "The learned potential PET-MAD-S 1.6 cooled 6 melts of about 101 atoms (starting temperature 4400 to 4500 K) at 97 to 99 K/ps, with its pressure corrected to DFT's, to 45% of their starting temperature, and then to 300 K in a few ps. r²SCAN+rVV10 then relaxed each glass's atoms and volume at 0 K. Springs kept the hot anions from pairing. So fast a quench leaves more disorder than a real glass has, and the composition may really crystallise or unmix. VASP then calculated the cells in r²SCAN+rVV10 at one k-point, without spin. A cell counts as relaxed if no force is over 0.15 eV/Å. A learned potential proposes how the ions follow a strain or a field, and directions in which it slides are pinned. That can leave one cell's modulus a fifth too high. The moduli are Voigt's averages, an upper bound. Neighbours are counted within 1.32 times the cation's usual distance to its three nearest anions, and their means are over the cations. The mean bond length averages each kind of bond's median. The formation energy is from the elements' crystals and molecules, whose runs had their own cutoff and k-meshes, with no correction. The electrons' responses are plain r²SCAN's. The spectrum is of independent electrons on a finer mesh, with the empty bands raised by HSE06's shift. Tauc's line is fitted where α is 30,000 to 200,000 per cm, and no gap is given where it ends well below the cells' lowest transitions. The index is at 633 nm, from ε∞ in a finite field, with that spectrum's dispersion.", "check_against_measurements": {"summary": "Against measurements on dense films and bulk glasses of oxides and oxynitrides, this method's mean error, and its root-mean-square error in a change, were: density 1% low and 5% (45 cases); Young's modulus 18% low and 21% (29 cases); index 1% high and 3% (34 cases); dielectric constant κ 3% low and 37% (76 cases); Tauc gap 13% low and 23% (31 cases, and 1 with no value). Over amorphous materials of all sorts, they were 1% high and 2% for 50 bond lengths, and 1% high and 13% for 53 coordination numbers. No formation energy or thermal conductivity was compared.", "properties": {"density": {"bar": "met", "least_change_taken_as_resolved": "12%"}, "Young's modulus": {"bar": "missed, with an error in a change of 21% (23% among films), against a bar of 11% and 64% for predicting no change", "least_change_taken_as_resolved": "26%"}, "refractive index": {"bar": "missed, with an error in a change of 4.1% among films, against a bar of 3.5% and 19% for predicting no change", "least_change_taken_as_resolved": "7%"}, "dielectric constant κ": {"bar": "missed, with an error in a change of 37% (45% among films), against a bar of 15% and 90% for predicting no change", "least_change_taken_as_resolved": "57%"}, "Tauc gap": {"bar": "missed, with an error in a change of 23%, against a bar of 9% and 39% for predicting no change", "least_change_taken_as_resolved": "26%"}, "mean bond length": {"bar": "missed, with an error in a change of 2.7% among films, against a bar of 2% and 22% for predicting no change", "least_change_taken_as_resolved": "4%"}, "mean coordination number": {"bar": "missed, with an error in a change of 13% (15% among films), against a bar of 10% and 69% for predicting no change", "least_change_taken_as_resolved": "17%"}}}, "density_g_per_cm3": {"mean": 9.126, "standard_error": 0.105, "cells": 6}, "youngs_modulus_gpa": {"mean": 140.239, "standard_error": 3.918, "cells": 6}, "refractive_index": {"mean": 2.122, "standard_error": 0.007, "cells": 4}, "static_dielectric_constant": {"mean": 19.534, "standard_error": 0.267, "cells": 4}, "tauc_gap_ev": {"mean": 5.006, "standard_error": 0.04, "cells": 4}, "mean_coordination": {"mean": 6.391, "standard_error": 0.096, "cells": 6}, "mean_bond_length_angstrom": {"mean": 2.073, "standard_error": 0.005, "cells": 6}, "formation_energy_ev_per_atom": {"mean": -3.498, "standard_error": 0.004, "cells": 6}, "reuss_lower_bound_on_youngs_modulus_gpa": 129.716, "neighbours": {"Hf": {"O": {"number": 6.568, "median_distance_angstrom": 2.111}}, "O": {"Hf": {"number": 2.094, "median_distance_angstrom": 2.111}, "Ta": {"number": 0.87, "median_distance_angstrom": 1.982}}, "Ta": {"O": {"number": 6.0, "median_distance_angstrom": 1.982}}}, "spectrum": {"note": "Near and below the gap it includes the defect states that so fast a quench leaves.", "photon_energy_ev": [4.0, 4.5, 5.0, 5.5, 6.0, 6.5, 7.0, 7.5, 8.0], "epsilon_2": [0.0, 0.0, 0.042, 0.497, 1.785, 3.265, 4.296, 4.882, 5.193]}, "notes_on_the_results": {"remarks": ["HSE06's highest filled and lowest empty levels at Γ, which may be a defect's, lie 4.64, 4.79, 4.90, 4.98 eV apart in the cells. It puts the six levels on each side of the gap 1.09 eV further apart, on average, than r²SCAN does.", "Tauc's line is fitted to the cells' mean r²SCAN spectrum of independent electrons, raised by that much, where α is 30,000 to 200,000 cm⁻¹. α first reaches 10,000 cm⁻¹ at 5.15 eV and 100,000 cm⁻¹ at 5.70 eV.", "The cells' own indices are 2.109, 2.117, 2.118, 2.143, and those cells' mean density is 9.047 g/cm³."]}, "run_times": ["melt and quench on the learned potential PET-MAD-S 1.6 (101 atoms): 3,814 s on 4 vCPUs (Intel Xeon).", "r²SCAN+rVV10 relaxation in VASP, 6 runs (101 atoms): 388 to 1,785 s each on 16 vCPUs (AMD EPYC, Intel Xeon).", "r²SCAN response to a field in VASP, 4 runs (101 atoms): 1,856 to 2,283 s each on 16 vCPUs (AMD EPYC).", "r²SCAN+rVV10 force constants in VASP, 4 runs (101 atoms): 551 to 1,343 s each on 16 vCPUs (AMD EPYC).", "r²SCAN+rVV10 elastic constants in VASP, 6 runs (101 atoms): 917 to 1,680 s each on 16 vCPUs (AMD EPYC, Intel Xeon).", "HSE06 levels in VASP, 4 runs (101 atoms): 303 to 345 s each on 16 vCPUs (AMD EPYC).", "r²SCAN optical spectrum in VASP, 4 runs (101 atoms): 822 to 1,110 s each on 16 vCPUs (AMD EPYC).", "melt and quench on the learned potential PET-MAD-S 1.6 (with VASP's single points, to correct its pressure), 5 runs (101 atoms): 4,919 to 8,548 s each on 4 vCPUs (AMD EPYC)."]}